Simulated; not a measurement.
{"formula": "LaPS4", "space_group": "I4_1/acd", "property": "spin–orbit splittings at the band edges", "method": {"name": "r²SCAN with spin–orbit coupling", "program": "dft", "known_error": "In our tests on 11 semiconductors with no atom heavier than tellurium, r²SCAN's split-off energies were typically 5% under the measured ones (in Carrier and Wei, arXiv:cond-mat/0403409), while its gaps are usually too narrow, and its spin splittings have had only one test against measurement (Sakano et al., arXiv:1205.3005)."}, "notes": ["The bands, and so the gap, were made self-consistent with spin–orbit coupling, with no atom moved.", "The crystal has an inversion, which with time reversal keeps every level twofold, so no band's spins are split.", "Coordinates of k are in the reciprocal axes of the conventional cell.", "The remaining notes are on the crystal's structure and ground state.", "The gap in r²SCAN+rVV10 is typically 20 to 30% too narrow, by our tests."], "caution": "The crystal's structure or ground state is in some doubt; see the notes after the results.", "values": {"r²SCAN_gap_without_the_coupling_eV": 2.88, "r²SCAN_gap_with_the_coupling_eV": 2.87, "valence_top_at": "near k = (0, 0, 0.17)", "conduction_bottom_at": "near k = (0.29, 0, 0.96)", "valence_spin_splitting_meV": 0, "valence_spin_splitting_coefficient_α_eV_Å": 0, "conduction_spin_splitting_meV": 0, "conduction_spin_splitting_coefficient_α_eV_Å": 0}, "structure": {"origin_choice": 2, "cell": {"a": 11.003, "c": 19.516}, "sites": [["La", "8a", 0, 0.25, 0.375], ["La", "8b", 0, 0.25, 0.125], ["P", "16e", 0.0363, 0, 0.25], ["S", "32g", 0.0703, 0.0017, 0.8356], ["S", "32g", 0.095, 0.112, 0.0018]], "relaxed_in": "r²SCAN+rVV10", "starting_structure": "a calculated one from the Materials Project"}, "ground_state": {"method": "r²SCAN+rVV10", "program": "dft", "energy_above_hull_meV_per_atom": 0, "magnetic_order": "none"}, "notes_on_the_results": {"notes": ["Without the coupling, neither edge is a threefold level that lies clear of the other bands, so no split-off energy is given.", "The remaining notes are on the crystal's structure and ground state.", "Learned potentials relaxed some other structures of this formula and put them higher, and DFT didn't calculate them, so one may still be lower."]}, "run_times": {"this_property": ["r²SCAN single point (48 atoms, 2×2×2 k-mesh): 24 s on 4 vCPUs (AMD EPYC).", "r²SCAN single point (48 atoms, 32 k-points): 17 s on 16 vCPUs (AMD EPYC).", "r²SCAN single point with band energies, 3 runs (48 atoms, 2×2×2 k-mesh): from 15 s (bands at 11 k-points) to 32 s (bands at 32 k-points) on 16 vCPUs (AMD EPYC), summing to 66 s.", "r²SCAN+SOC single point with band energies (48 atoms, 2×2×2 k-mesh, with a search for the band edges over many further k-points): 72 s on 16 vCPUs (AMD EPYC).", "Together these used 43 vCPU-minutes."]}}